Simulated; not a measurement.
{"formula": "K3Ti(O2)2F3", "space_group": "Cmcm", "property": "band gap under pressure", "method": {"name": "r²SCAN, from cells of slightly less and more volume with the shape and atoms relaxed, at 0 K", "program": "dft", "known_error": "In our tests of r²SCAN on nine mostly stiff crystals without moments, the gap's dE/d ln V was on average 1.0 eV from the measured one and its dE/dP 7 meV per GPa, though a soft crystal's error per GPa can be many times that."}, "notes": ["The remaining notes are on the crystal's structure and ground state.", "In a wide-gap oxide of Ti, V, Nb, Ta, Mo or W, the gap in r²SCAN is typically 0 to 15% below the measured edge of absorption, by our tests."], "values": {"gap_slope_with_pressure_meV_per_GPa": 26.5, "gap_slope_with_log_volume_eV": -1.04, "least_direct_gap_slope_with_log_volume_eV": -1.04, "hydrostatic_bulk_modulus_GPa": 39.3}, "structure": {"cell": {"a": 9.348, "b": 8.199, "c": 8.837}, "sites": [["K", "4c", 0, 0.2018, 0.25], ["K", "8e", 0.2983, 0, 0], ["Ti", "4c", 0, 0.7608, 0.25], ["O", "8g", 0.1445, 0.9246, 0.25], ["O", "8g", 0.2111, 0.7627, 0.25], ["F", "4c", 0, 0.5191, 0.25], ["F", "8f", 0, 0.2613, 0.5319]], "relaxed_in": "r²SCAN", "starting_structure": "a measured one from the Crystallography Open Database"}, "ground_state": {"method": "r²SCAN", "program": "dft", "energy_above_hull_meV_per_atom": 68, "band_gap_eV": 3.09, "magnetic_order": "none"}, "notes_on_the_results": {"notes": ["With 2% less and more volume (steps of 0.02 in ln V), and the shape and atoms relaxed, the pressure changes by +0.83 and −0.74 GPa, which is a bulk modulus of 39.3 GPa. Each 1% of volume changes a by 0.39%, b by 0.42% and c by 0.19%.", "The r²SCAN gap changes by +22 meV when squeezed and by −20 meV when stretched, so dE/d ln V is −1.04 eV and dE/dP is 26.5 meV per GPa.", "The gap stays direct, so the least direct gap has nearly the same slope.", "The remaining notes are on the crystal's structure and ground state.", "The crystal's relaxation began in space group Cmc2_1 with 22 atoms in the primitive cell, and ended within 0.03 Å of the higher symmetry of space group Cmcm."]}, "run_times": {"this_property": ["r²SCAN relaxation in a fixed cell, 6 runs (22 atoms, 108 k-points): from 11 s (1 step) to 39 s (5 steps) on 16 vCPUs (AMD EPYC), summing to 2.3 min.", "r²SCAN single point with band energies, 3 runs (22 atoms, 32 k-points): from 6 s (bands at 39 k-points) to 9 s (bands at 36 k-points) on 16 vCPUs (AMD EPYC), summing to 24 s.", "Together these used 43 vCPU-minutes."]}}